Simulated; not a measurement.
{"property": "migration barrier, by several methods", "host": "SrTiO3", "host_structure": "tetragonal", "defect": "interstitial C", "charge": 4, "unpaired_electrons": 0, "definition": "The highest point of the lowest path that was found on which the guest can travel without end in at least one direction, counted from the defect's lowest form (a form is a relaxed local minimum), at a fixed charge and spin. As for diffusion in equilibrium, the path needn't pass through that form, though a guest that starts there has to get out of it first. The guest may take a host atom's site while that atom stays beside it (within 3.3 Å for the lowest form, unless the path has a lower one, and about 4.7 Å on the way, or 0.3 Å more in the larger cell). It leaves out the energy to form the defect, and any trapping at others. That path is r²SCAN's, for travel in all three dimensions. A rough first look in r²SCAN tried the charges +4, +2, 0 and −2. This one was taken as the lowest of those over part of the gap. It needn't be the stable one at a given Fermi level.", "in_every_method": "The structures are r²SCAN's, in fixed supercells on the host's r²SCAN lattice, and the other methods' values are at those. A method shares the doubts of those that it builds on. There is no zero-point, thermal or spin–orbit term, and the two functionals have no added dispersion term. The values are for supercells with no spin polarisation, and a state with opposite moments on two parts of the defect can be lower. A charged cell has a uniform background, and no correction, which would nearly cancel in a barrier.", "check_against_measurements": "The only measured barriers of interstitials in oxides were of H, Li and He in TiO₂, SnO₂ and In₂O₃. The methods agreed far better with each other than with those. The search can miss a lower form or path, which no later method would mend, and a measured barrier can include trapping or be along a harder direction.", "methods": [{"method": "r²SCAN", "program": "dft", "how": "Plane-wave PAW DFT, on the host's r²SCAN lattice, with the supercell fixed and all atoms free. Forms were relaxed from many starts and joined by climbing-image elastic bands, in r²SCAN at 420 eV, in 80 sites with one mean-value k-point. The search then went on from its low forms and hops in 270 sites with one mean-value k-point. In all it took 158 relaxations and 123 bands in r²SCAN. r²SCAN's barrier is from single points on the deciding structures, at 520 eV with 2×2×2 k-points. Those runs were made earlier, and aren't among the times below.", "known_error": "It missed 5 measured barriers in oxides by 0.42 eV on average (at worst 1.16 too low).", "barrier_eV": 2.12}, {"method": "HSE06", "program": "dft", "how": "r²SCAN's value, plus the change from r²SCAN to HSE06 in self-consistent single points, in 80 sites at 520 eV with one mean-value k-point.", "known_error": "It missed 5 measured barriers in oxides by 0.44 eV on average (at worst 1.17 too low).", "doubts": ["Some of these results are doubtful; see the notes after them."], "barrier_eV": 2.17, "notes_on_the_results": {"doubts": ["r²SCAN's value in the smaller cell, where this and the later corrections are taken, differs from the larger cell's by 0.23 eV."]}}, {"method": "RPA+ on r²SCAN's orbitals", "program": "dft", "how": "r²SCAN's value, plus the change from r²SCAN to exact exchange with random-phase correlation and a local short-range correction, evaluated once on r²SCAN's orbitals. That is for the whole cell of 80 sites at 500 eV, without the cores' correlation, at the one k-point (½, ½, 0).", "known_error": "It missed 5 measured barriers in oxides by 0.47 eV on average (at worst 1.16 too low). Another k-point moved its change by up to 0.24 eV in a test with a small gap, and by 0.03 or less in four others.", "barrier_eV": 2.15, "each_run_with_its_scf": ["17.5 minutes on 32 vCPUs, with 21 GiB", "14.3 minutes on 32 vCPUs, with 20 GiB"]}, {"method": "RPA+ on HSE06's orbitals", "program": "dft", "how": "HSE06's value, plus the change from HSE06 to exact exchange with random-phase correlation and a local short-range correction, evaluated once on HSE06's orbitals. That is for the whole cell of 80 sites at 500 eV, without the cores' correlation, at the one k-point (½, ½, 0).", "known_error": "It missed 5 measured barriers in oxides by 0.47 eV on average (at worst 1.16 too low). Other k-points moved its change by up to 0.05 eV in five hops in Si and Ge.", "barrier_eV": 2.2, "each_run_with_its_scf": ["19.9 minutes on 32 vCPUs, with 29 GiB", "21.5 minutes on 32 vCPUs, with 28 GiB"]}, {"method": "CCSD(T) embedded in RPA+", "program": "dft", "how": "The value in RPA+ on HSE06's orbitals, plus the change when coupled cluster with singles, doubles and perturbative triples replaces it for 72 electrons on and around 1 C, 5 O and 4 Ti, in the same cell and at the same k-point. It keeps about 8 to 11 virtual natural orbitals for each occupied one, with an MP2 correction for more. The rest of the crystal stays in RPA+.", "known_error": "It missed 5 measured barriers in oxides by 0.46 eV on average (at worst 1.13 too low). A larger region or more virtual orbitals moved it by up to 0.03 eV in five simple closed-shell hops.", "barrier_eV": 2.23, "each_run_with_its_scf_and_rpa": ["63.3 minutes on 32 vCPUs, with 36 GiB", "73.8 minutes on 32 vCPUs, with 37 GiB"]}], "warnings_in_those_runs": {"correlation_precision": "With these settings, the correlated method runs partly below double precision."}, "structures": {"about": "r²SCAN's places in the smaller cell, in Å, of the atoms near the change, at the minimum and then at the saddle, where like atoms are paired by nearness. The saddle needn't lie beside the minimum, so the arrows needn't show a single hop, and an atom's periodic image may be nearer to the guest than the place that is shown. A star marks CCSD(T)'s region.", "unit_cell_ang": [[5.518, 0.0, 0.0], [0.0, 5.518, 0.0], [0.0, 0.0, 7.827]], "supercell_ang": [[-11.036, 0.0, 0.0], [0.0, 11.036, 0.0], [5.518, -5.518, -7.827]], "atoms": ["C* 0.00 0.00 0.00 → 1.33 1.06 1.44", "O* 0.80 2.00 3.94 → 0.75 1.71 3.16", "O* 0.36 1.23 -0.01 → 1.02 2.04 0.59", "O* -1.23 -0.37 0.00 → -2.01 -0.82 -0.03", "O* 0.91 -0.91 0.01 → 0.91 -0.13 0.95", "O* 2.20 0.63 1.90 → 2.58 0.96 1.85", "Ti* -0.66 -2.48 0.04 → -0.79 -2.27 0.05", "Ti* 2.12 0.61 3.97 → 2.14 0.62 4.04", "Ti* -0.64 3.40 3.99 → -0.70 3.39 3.91", "Ti* -3.51 0.70 0.03 → -3.48 0.63 0.00", "Ti 2.47 0.66 0.04 → 2.47 0.56 -0.35", "Ti -0.80 3.43 0.02 → -0.78 3.46 0.08", "Sr -0.71 0.70 2.37 → -1.11 0.50 2.07", "Sr 2.14 3.36 2.07 → 2.24 3.59 2.08", "Sr -0.73 0.71 -2.36 → -0.78 0.63 -1.96", "Sr 2.15 -2.19 2.04 → 2.13 -2.20 2.02", "O 0.75 -0.77 3.86 → 0.81 -0.86 3.79", "Sr 2.10 3.36 5.82 → 2.11 3.43 5.92", "O -0.61 -2.14 -1.93 → -0.44 -1.98 -1.91", "Sr 2.16 -2.20 -2.00 → 2.13 -2.26 -2.05", "O -0.64 -2.20 1.90 → -0.76 -2.23 1.93", "O 2.15 0.60 -1.94 → 1.74 0.56 -1.97", "O -2.22 2.22 -0.03 → -1.92 1.92 -0.01", "O -0.59 3.28 1.92 → -0.88 3.55 1.92", "O 2.15 0.56 5.86 → 1.85 0.69 5.83", "O -0.57 3.41 5.88 → -0.41 3.12 5.74", "O 0.74 4.77 3.89 → 0.81 4.65 3.86", "O 3.57 1.94 3.92 → 3.43 2.07 4.13", "O -1.98 1.98 4.01 → -2.07 1.97 3.90", "Sr -0.64 0.61 5.89 → -0.74 0.57 5.87", "O -3.30 0.58 -1.97 → -3.41 0.61 -1.99", "O -2.22 -3.35 -0.04 → -1.95 -3.62 -0.17", "O 3.30 2.24 -0.04 → 3.65 1.89 -0.41", "O -4.40 -0.95 0.00 → -4.83 -0.74 -0.08", "O -3.29 0.61 1.94 → -3.51 0.57 1.93", "Sr -3.40 -2.16 2.04 → -3.45 -2.13 2.02", "O 0.99 4.46 0.00 → 0.68 4.81 0.02", "O 0.59 -3.77 -0.02 → 0.86 -3.36 0.03", "O 3.80 -0.55 -0.01 → 3.44 -0.92 -0.30", "O -0.57 3.30 -1.96 → -0.47 3.23 -1.95", "Sr 2.14 3.38 -2.04 → 2.14 3.44 -1.98"]}, "run_times": ["r²SCAN single point, in the DFT code, 2 runs (81 atoms): 8 to 9 s each on 16 vCPUs (AMD EPYC).", "HSE06 single point, in the DFT code, 2 runs (81 atoms): 41 to 43 s each on 16 vCPUs (AMD EPYC).", "RPA+ single point on r²SCAN's orbitals, in the DFT code, 2 runs (81 atoms): 858 to 1,053 s each on 32 vCPUs (AMD EPYC).", "RPA+ single point on HSE06's orbitals, in the DFT code, 2 runs (81 atoms): 1,197 to 1,291 s each on 32 vCPUs (AMD EPYC).", "CCSD(T) within RPA+ single point on HSE06's orbitals, in the DFT code, 2 runs (81 atoms): 3,799 to 4,433 s each on 32 vCPUs (AMD EPYC)."]}